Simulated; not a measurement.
{"series": "Capture at the levels of Ag_Zn in wurtzite ZnO", "what_changes": "the charge", "about": "These values are gathered from the members' own records, and the series may have further members that aren't given here. A pair of members is compared in the methods that have both. The methods disagree on it if two put it in opposite orders, each by more than any stated margin, and it's otherwise too close to tell if one is within that margin. Signs are counted likewise. A percentage is null where the mean size is within the margin. Agreement between methods doesn't show that they're right.", "quantities": [{"quantity": "the level above the valence band, in eV", "methods_and_checks": ["DFT, in supercells of 120 to 224 sites, with the screened hybrid HSE06, r²SCAN with 1/ε∞ of exact exchange (DD-r²SCAN), the middle-range hybrid HISS and plain r²SCAN. Each has its own band edges and its own curves, along the line between the two charges' minima. A small v is a vacancy. HSE06's levels passed their lab check, missing 55 measured ones, mostly in Si, Ge and GaN, by 0.13 eV on average (10% of the gap), while HISS's and r²SCAN's failed it. HSE06's differences within a host missed by 0.14 eV, nearly their own mean size, its only three in oxides were about 0.4 eV too shallow, and no gate oxide or silicon nitride was checked."], "members": [{"member": "(+1/0)", "note": "It's outside the gap in r²SCAN.", "r²SCAN": -0.08}, {"member": "(0/-1)", "HSE06": 1.14, "DD-r²SCAN": 1.5, "HISS": 1.5}]}, {"quantity": "the mean of the two charges' relaxation energies, in eV", "methods_and_checks": ["DFT, in supercells of 120 to 224 sites, with the screened hybrid HSE06, r²SCAN with 1/ε∞ of exact exchange (DD-r²SCAN), the middle-range hybrid HISS and plain r²SCAN. Each has its own band edges and its own curves, along the line between the two charges' minima. A small v is a vacancy. These missed their lab check: 20 in HSE06, mostly in GaN, were too large by 0.17 eV on average (53% of their mean), as an offset and not a factor, though changes within a host were good to 28%."], "members": [{"member": "(+1/0)", "HSE06": 0.55}, {"member": "(0/-1)", "HSE06": 0.74, "DD-r²SCAN": 0.78, "HISS": 0.89}]}, {"quantity": "the classical barrier to capturing an electron, in eV, where the level is in the gap and the curves give one under 2.5", "methods_and_checks": ["DFT, in supercells of 120 to 224 sites, with the screened hybrid HSE06, r²SCAN with 1/ε∞ of exact exchange (DD-r²SCAN), the middle-range hybrid HISS and plain r²SCAN. Each has its own band edges and its own curves, along the line between the two charges' minima. A small v is a vacancy. These missed their lab check: half of 16 in HSE06 were 0.12 to 2.3 eV where the measured activation energy is under 0.09, so a high one doesn't show that the real capture is slow."], "members": [{"member": "(+1/0)", "note": "HSE06's rests on an extended curve."}, {"member": "(0/-1)"}]}, {"quantity": "the classical barrier to capturing a hole, in eV, where the level is in the gap and the curves give one under 2.5", "methods_and_checks": ["DFT, in supercells of 120 to 224 sites, with the screened hybrid HSE06, r²SCAN with 1/ε∞ of exact exchange (DD-r²SCAN), the middle-range hybrid HISS and plain r²SCAN. Each has its own band edges and its own curves, along the line between the two charges' minima. A small v is a vacancy. These missed their lab check: half of 16 in HSE06 were 0.12 to 2.3 eV where the measured activation energy is under 0.09, so a high one doesn't show that the real capture is slow."], "members": [{"member": "(+1/0)", "HSE06": 0.03}, {"member": "(0/-1)", "note": "HSE06's, DD-r²SCAN's and HISS's rest on an extended curve.", "HSE06": 0.09}]}]}